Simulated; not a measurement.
{"formula": "MgPuF6", "space_group": "Fm-3m", "property": "effective masses", "method": {"name": "r²SCAN without spin–orbit coupling or phonons, as the bare bands' conductivity masses, averaged over each edge's carriers at 300 K", "program": "The DFT code and BoltzTraP2 26.3.1"}, "notes": ["The distance to the next band is the least at one k-point, among the states within 0.1 eV of the edge.", "The masses are averaged over magnetic domains.", "A density-of-states mass is that of one band with both spins which would hold as many carriers.", "The moments are held in their order, which a real crystal may have lost at 300 K. Another order, even of nearly the same energy, can halve or double a heavy mass.", "In reality an actinide's 5f bands are much changed by spin–orbit coupling and by correlation, which are left out, so the figures for any edge that is made of them are only a rough guide.", "The remaining notes are on the crystal's structure and ground state.", "A partly filled 5f shell has several states in r²SCAN, and a calculation can end in one that is up to 0.1 eV per atom above the lowest, with another gap and another ranking of the magnetic orders.", "r²SCAN puts the filled 5f levels of plutonium too high and the empty ones too low, so the real gap may be much wider than r²SCAN's, as it was by 1.5 to 2 eV in our tests of three dioxides.", "With spin–orbit coupling a gap in r²SCAN is usually too narrow, so it needn't be nearer the real one than the gap without.", "r²SCAN can choose the wrong magnetic order, or give one to a crystal that really has none."], "caution": "Some of these results are doubtful; see the notes after them.", "values": {"electron_mass_mₑ": 35, "electron_density_of_states_mass_mₑ": 11, "effective_density_of_conduction_states_at_300_K_per_cm3": 9.1e+20, "conduction_bottom_at": "L", "distance_to_the_next_conduction_band_of_its_spin_eV": 0.44, "distance_to_the_conduction_bottom_of_the_other_spin_eV": 0.97, "hole_mass_mₑ": 26, "hole_density_of_states_mass_mₑ": 16, "effective_density_of_valence_states_at_300_K_per_cm3": 1.6e+21, "valence_top_at": "Γ", "distance_to_the_next_valence_band_of_its_spin_eV": 0.19, "distance_to_the_valence_top_of_the_other_spin_eV": 2.45}, "structure": {"cell": {"a": 8.281}, "sites": [["Mg", "4a", 0, 0, 0], ["Pu", "4b", 0.5, 0.5, 0.5], ["F", "24e", 0.2393, 0, 0]], "relaxed_in": "r²SCAN", "starting_structure": "a calculated one from the Open Quantum Materials Database"}, "ground_state": {"method": "r²SCAN", "program": "dft", "energy_above_hull_meV_per_atom": 58, "magnetic_order": "ferromagnetic", "kind_of_order_is_decided_in_this_method": false}, "notes_on_the_results": {"notes": ["HSE06 puts a band edge in another valley, so the masses may differ from these.", "The gap of these bands, 1.44 eV, is well under HSE06's, 3.86, so their edges may be other states than the real ones, or have other shapes.", "The remaining notes are on the crystal's structure and ground state.", "The ground state's moments on plutonium are the spins alone, without the orbital moments that spin–orbit coupling brings. The real moments on plutonium, and their order, may be quite different, or they may vanish.", "The magnetic order is undecided, since the lowest states are too close to rank with confidence.", "The gap depends on the order: in r²SCAN and on the same k-points, another state, with opposed spins and no net moment, has a gap that is 0.09 eV wider.", "A distortion to a lower symmetry strains the crystal by up to 2.5% and shifts atoms by up to 0.03 Å, which is averaged out in the structure that is given."], "on_the_method": {"known_error": "We have no test on magnets or on bands as narrow as its electrons' and holes', whose masses depend strongly on the functional, and whose real carriers often hop as small polarons."}}, "run_times": {"this_property": ["r²SCAN single point with band energies (8 atoms, 320 k-points, bands at 44 k-points, spin-polarised): 61 s on 4 vCPUs (Intel Xeon).", "r²SCAN single point with band energies, 3 runs (8 atoms, 320 k-points, spin-polarised): from 11 s (bands at 100 k-points) to 20 s (bands at 320 k-points) on 16 vCPUs, summing to 50 s.", "BoltzTraP2, band interpolation and Boltzmann transport (8 atoms, 4 bands, 104 irreducible k-points): 4 s on 4 vCPUs (AMD EPYC).", "Together these used 18 vCPU-minutes."]}}